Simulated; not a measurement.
{"formula": "CsNaFe2I8", "space_group": "P-3", "property": "relaxed structure and formation energy", "method": {"name": "r²SCAN+U+rVV10 (U = 2.5 eV on Fe)", "program": "our DFT code", "known_error": "On oxides and halides with a U in our tests, it missed measured formation enthalpies by 0.03 eV per atom and volumes by 2% on average. Its competing phases and elements may have used any of our builds. Put on one zero, their energies agreed within 0.13 meV per atom in nine of ten, but about one magnetic run in fifty ended in another state."}, "notes": ["A learned potential took the relaxation's first steps, and DFT finished it. No distortion of lower symmetry was looked for, except any that an order of spins or orbitals brings, so the crystal may be unstable against one.", "The values with spin–orbit coupling rest on a further run, with no atom moved and the spins started along c. All the others leave it out. In our tests on six compounds, our DFT code and VASP differed by 0.01 eV per atom on average in the coupling's effect on the formation energy.", "The hull is built from a list of measured and predicted phases of these elements, in the same method. Most of those were relaxed by a learned potential and then loosely by DFT, which in a few left the potential's cell as it was.", "The energies of the metals with a U, and of O₂, F₂ and Cl₂, each have a shift that is fitted to measured formation enthalpies.", "A label such as I1 counts that element's sites, in the structure's order.", "The formation energy is relative to bcc Cs, bcc Na, Fe's fitted energy and solid I₂.", "Our list of phases has no other structure of this formula, so none was compared.", "Its gap is called direct or indirect in the zone of the magnetic cell, which is twice as large as the crystal's primitive cell and folds its bands.", "In our tests on five chlorides and bromides, the gap in r²SCAN with a U was up to 1.5 eV too narrow.", "With spin–orbit coupling a gap in r²SCAN+U+rVV10 is usually too narrow, so it needn't be nearer the real one than the gap without.", "r²SCAN+U+rVV10 can choose the wrong magnetic order, or give one to a crystal that really has none."], "caution": "Some of these results are doubtful; see the notes after them.", "structure": {"cell": {"a": 7.32, "c": 10.537}, "sites": [["Cs", "1a", 0, 0, 0], ["Na", "1b", 0, 0, 0.5], ["Fe", "2d", "1/3", "2/3", 0.246], ["I", "2d", "1/3", "2/3", 0.0038], ["I", "6g", -0.006, 0.3396, 0.3199]], "relaxed_in": "r²SCAN+U+rVV10 (U = 2.5 eV on Fe)", "before_relaxation": {"source": "a calculated one from the Alexandria database", "space_group": "P-3", "cell": {"a": 7.522, "c": 11.056}, "sites": [["Cs", "1a", 0, 0, 0], ["Na", "1b", 0, 0, 0.5], ["Fe", "2d", "1/3", "2/3", 0.2444], ["I", "2d", "1/3", "2/3", 0.0134], ["I", "6g", 0.0082, 0.3443, 0.3166]]}}, "values": {"formation_energy_eV_per_atom": -0.733, "energy_above_hull_meV_per_atom": 46, "band_gap_eV": 1.6, "gap_is_direct": false, "least_direct_gap_eV": 1.63, "density_g_per_cm3": 4.36, "volume_Å3_per_atom": 40.75, "magnetic_order": "antiferromagnetic", "kind_of_order_is_decided_in_this_method": true, "net_moment_μB_per_formula_unit": 0.0, "formation_energy_with_spin_orbit_eV_per_atom": -0.723, "band_gap_with_spin_orbit_eV": 1.42, "dimensions_of_bonding": 3, "is_polar": false, "nearest_neighbours_Å": {"Fe–I": 2.55, "Na–I": 3.15, "Cs–I": 4.2}, "neighbours": {"Cs": "12 I (6 at 4.20 and 6 at 4.23 Å) [CsI₁₂ cuboctahedron]", "Na": "6 I at 3.15 Å [NaI₆ octahedron]", "Fe": "4 I (1 at 2.55 and 3 at 2.56 Å) [FeI₄ tetrahedron]", "I1": "1 Fe at 2.55 Å and 3 Cs at 4.23 Å", "I2": "1 Fe at 2.56 Å, 1 Na at 3.15 Å and 1 Cs at 4.20 Å"}, "lowest_mixture_of_other_formulas": [{"formula": "FeI2", "space_group": "C2/m", "share_of_atoms": 0.5, "formation_energy_eV_per_atom": -0.431, "structure_is_from": "the Materials Project"}, {"formula": "CsI3", "space_group": "Pnma", "share_of_atoms": 0.333, "formation_energy_eV_per_atom": -0.954, "structure_is_from": "the Materials Project"}, {"formula": "NaI", "space_group": "Fm-3m", "share_of_atoms": 0.167, "formation_energy_eV_per_atom": -1.472, "structure_is_from": "the Materials Project"}], "energy_above_that_mixture_meV_per_atom": 46}, "notes_on_the_results": {"notes": ["Through its 6 I, Na shares corners with 6 Fe. Through its 4 I, Fe shares corners with 3 Na. That count leaves out Cs.", "Occupations of the d shells' natural orbitals, out of 1 for each spin, with U = 2.5 eV on Fe: Fe, majority 1.00 × 5 and minority 0.32, 0.31 × 2, 0.11 × 2.", "Its band edges weren't searched for again with spin–orbit coupling, so its gap with that may be too wide."]}, "run_times": {"relaxation_and_ground_state": ["The learned potential PET-OMat, first guess at the structure, which DFT may not use (12 atoms): 12 s on 4 vCPUs (Intel Xeon).", "Our DFT code, r²SCAN+U+rVV10 single point, 5 runs (12 atoms, spin-polarised): from 12 s (24 k-points, light settings) to 29 s (24 k-points) on 4 vCPUs (Intel Xeon), summing to 1.8 min.", "Our DFT code, r²SCAN+U+rVV10 single point, 6 runs (24 atoms, 12 k-points, spin-polarised, light settings): 5 to 13 s each on 16 vCPUs, summing to 55 s.", "Our DFT code, r²SCAN+U+rVV10 relaxation, 4 runs (spin-polarised): from 8 s (12 atoms, 81 k-points, 2 steps) to 44 s (24 atoms, 48 k-points, 4 steps) on 16 vCPUs, summing to 76 s.", "Our DFT code, r²SCAN+U+rVV10 single point (12 atoms, 24 k-points, light settings): 31 s on 4 vCPUs (Intel Xeon).", "Our DFT code, r²SCAN+U+rVV10 single point with band energies, 4 runs (24 atoms, spin-polarised): from 38 s (8 k-points, bands at 13 k-points) to 5.5 min (48 k-points, bands at 103 k-points) on 16 vCPUs, summing to 8.2 min.", "Our DFT code, r²SCAN+U+rVV10+SOC single point with band energies (24 atoms, 8 k-points, bands at 13 k-points): 47 s on 16 vCPUs (AMD EPYC).", "Together these used 3.1 vCPU-hours."]}}